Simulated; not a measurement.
{"formula": "Zr2Mn3Si", "space_group": "P6_3/mmc", "property": "a calculation that gave no result", "of": {"calculation": "magnetocrystalline anisotropy", "settings": {"functional": "r2SCAN", "self-consistent": false}}, "method": {"name": "magnetocrystalline anisotropy, for the crystal as relaxed in r²SCAN", "program": "dft"}, "notes": ["The remaining notes are on the crystal's structure and ground state.", "r²SCAN can give a metal moments that are too large, or that the real one lacks, and can choose the wrong order.", "r²SCAN's large moments on Mn made several metals' volumes over 5% too large in our tests."], "caution": "The crystal's structure or ground state is in some doubt; see the notes after the results.", "structure": {"cell": {"a": 5.235, "c": 8.217}, "sites": [["Zr", "4f", "1/3", "2/3", 0.055], ["Mn", "6h", 0.8309, 0.6618, 0.25], ["Si", "2a", 0, 0, 0]], "relaxed_in": "r²SCAN", "starting_structure": "a calculated one from the Open Quantum Materials Database"}, "ground_state": {"method": "r²SCAN", "program": "dft", "energy_above_hull_meV_per_atom": 68, "magnetic_order": "antiferromagnetic", "kind_of_order_is_decided_in_this_method": false}, "notes_on_the_results": {"notes": ["The anisotropy is not settled, since the spins' response to spin–orbit coupling comes out unstable. An unstable response may be the method's fault, or the calculated collinear order may be no minimum.", "The remaining notes are on the crystal's structure and ground state.", "The magnetic order is undecided, since the lowest states are too close to rank with confidence.", "In its magnetic order, a distortion strains the crystal by up to 0.5% and shifts atoms by up to 0.04 Å, which is averaged out in the structure that is given."]}, "run_times": {"this_calculation": ["r²SCAN single point with force-theorem magnetic anisotropy, stopped by an error, 3 runs (24 atoms, 108 k-points, spin-polarised): 95 s to 2.0 min each on 16 vCPUs (AMD EPYC), summing to 5.3 min."]}}